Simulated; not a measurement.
{"formula": "Ti2Pd3Au2", "space_group": "C2/m", "property": "orbital make-up of the electronic states", "method": {"name": "r²SCAN, with Löwdin's projections of the states", "program": "our DFT code", "known_error": "In our tests on 61 crystals, our DFT code and VASP agreed within 0.05 eV on a centre and 1 point on a share nine times in ten, but another choice of orbitals often changes a share by 10 to 60% of itself, and typically moves a centre by 0.1 eV, or by 0.3 for an early metal's d and 0.7 for a metal's p."}, "notes": ["Our DFT code projects the states on free atoms' orbitals, made orthogonal by Löwdin's method, and our own script averages over energy, so counts and shares are approximate.", "A shell's centre is the mean energy of the middle 80% of its filled states, over all its element's atoms, and its marks are the means around their 10% and 90% points. Its count includes its share of the bonds, so a formally empty shell has one too.", "Energies are from the Fermi level, and states are counted down to −12 eV, or −17 for Ti 3d. A shell may have gaps between its marks, so its centre is a mean and needn't be a level. Weight in a distant band can pull a mark far out, and the centre too.", "Densities of states are of both spins, and are converged to about 5%, except beside narrow peaks and in dips. Those at the Fermi level are averaged over about 0.1 eV, so beside a steep edge they take in its tail.", "The rest of the states lies in shells that aren't named, such as most elements' outer s, or in no orbital, as between the atoms. Most metals' empty p shells aren't projected on, so their neighbours' counts and shares take in part of that weight.", "These states are calculated without spin–orbit coupling, which would split Au 5d."], "structure": {"cell": {"a": 8.827, "b": 3.969, "c": 6.464, "beta": 101.87}, "sites": [["Ti", "4i", 0.2993, 0, 0.8267], ["Pd", "2a", 0, 0, 0], ["Pd", "4i", 0.1401, 0, 0.4256], ["Au", "4i", 0.4113, 0, 0.2604]], "relaxed_in": "r²SCAN", "starting_structure": "a calculated one from the Alexandria database"}, "values": {"filled_shells": {"Ti 3d": {"electrons_per_atom": 2.8, "centre_eV": -2.41, "lower_mark_eV": -5.8, "upper_mark_eV": -0.2}, "Pd 4d": {"electrons_per_atom": 9.3, "centre_eV": -3.27, "lower_mark_eV": -5.5, "upper_mark_eV": -1.6}, "Au 5d": {"electrons_per_atom": 9.5, "centre_eV": -5.3, "lower_mark_eV": -6.2, "upper_mark_eV": -3.0}}, "states_at_the_fermi_level_per_eV_per_atom": 0.65, "mean_states_per_eV_per_atom_in_ranges_from_the_fermi_level": {"−1.5 to 0 eV": 0.6, "−0.3 to 0 eV": 0.58, "0 to 0.3 eV": 0.71, "0 to 1.5 eV": 1.09}, "shares_at_the_fermi_level_percent": {"Ti 3d": 60, "Pd 4d": 16, "Au 5d": 5, "the rest": 19}, "states_at_the_fermi_level_per_eV_per_atom_of_its_element": {"Ti 3d": 1.37, "Pd 4d": 0.24, "Au 5d": 0.11}}, "ground_state": {"method": "r²SCAN", "program": "our DFT code", "energy_above_hull_meV_per_atom": 84, "magnetic_order": "none"}, "notes_on_the_results": {"notes": ["Within 1.5 eV of the Fermi level the density of states, per eV and atom and averaged over about 0.1 eV, is highest (1.65) at +1.35 eV. Within 1.5 eV of the Fermi level it is lowest (0.53) at −0.65 eV."]}, "run_times": {"this_property": ["Our DFT code, r²SCAN single point with density of states (7 atoms, 600 k-points, 3,564-point k-mesh for the density of states): 37 s on 16 vCPUs (AMD EPYC)."]}}